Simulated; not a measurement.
{"formula": "Ba3Sr4Ca3", "space_group": "Pm", "property": "Bader charges", "method": {"name": "r²SCAN, with Bader's analysis of the density", "program": "our DFT code", "known_error": "In our tests on over 100 crystals, our DFT code's and VASP's mean charges of an element differed by 0.01 e in the median, and by about 0.3 e at most, in perchlorates, where our DFT code's match a calculation with all the electrons."}, "notes": ["Sites are numbered by element in the order of the structure's list, and are given only where an element's atoms differ by 0.05 e or more.", "A Bader charge is not an oxidation state: in a salt it's usually smaller, and in an alloy it also counts how the atoms share the space.", "Our own script averages the atoms' charges, and gives any maximum of the density on a bond between two like atoms of a non-metal or metalloid to those atoms.", "Electrons between the atoms, as in an electride, count as an atom's unless the density has a maximum there."], "caution": "The crystal's structure or ground state is in some doubt; see the notes after the results.", "structure": {"cell": {"a": 10.872, "b": 4.245, "c": 12.408, "beta": 99.96}, "sites": [["Ba", "1a", 0, 0, 0], ["Ba", "1a", 0.4262, 0, 0.5843], ["Ba", "1b", 0.1018, 0.5, 0.3402], ["Sr", "1a", 0.0702, 0, 0.6515], ["Sr", "1a", 0.4059, 0, 0.1831], ["Sr", "1a", 0.5958, 0, 0.9075], ["Sr", "1a", 0.7476, 0, 0.4335], ["Ca", "1b", 0.2914, 0.5, 0.8809], ["Ca", "1b", 0.7374, 0.5, 0.1621], ["Ca", "1b", 0.7782, 0.5, 0.7204]], "relaxed_in": "r²SCAN", "starting_structure": "a calculated one from the Alexandria database"}, "values": {"mean_charges_e": {"Ba": 0.47, "Sr": 0.31, "Ca": -0.88}, "charges_of_unlike_sites_e": {"Ba1": 0.59, "Ba2": 0.41, "Ba3": 0.4, "Sr1": 0.2, "Sr2": 0.34, "Sr3": 0.31, "Sr4": 0.4, "Ca1": -0.78, "Ca2": -0.93, "Ca3": -0.92}, "mean_basin_volumes_Å3": {"Ba": 54.3, "Sr": 49.6, "Ca": 67.5}}, "ground_state": {"method": "r²SCAN", "program": "our DFT code", "energy_above_hull_meV_per_atom": 52, "magnetic_order": "antiferromagnetic", "kind_of_order_is_decided_in_this_method": false}, "notes_on_the_results": {"notes": ["The remaining notes are on the crystal's structure and ground state.", "The crystal's relaxation began in space group Amm2 with 10 atoms in the primitive cell, and didn't keep that symmetry.", "The magnetic order is undecided, since a start with parallel spins from this structure ends lower. DFT often gives a metal weak moments that the real one lacks, so this one's may not be real.", "Relaxed from the crystal's structure, a start with parallel spins ends as low or lower, so the magnetic order is in doubt."]}, "run_times": {"this_property": ["Our DFT code, r²SCAN single point with Bader charges, with its SCF unconverged (20 atoms, 100 k-points, spin-polarised): 24 min on 16 vCPUs (Intel Xeon).", "Our DFT code, r²SCAN single point with Bader charges (20 atoms, 100 k-points, spin-polarised): 52 min on 32 vCPUs (Intel Xeon).", "Together these used 34 vCPU-hours."]}}